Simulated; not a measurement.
{"formula": "Cs2SnBr5F", "space_group": "I4mm", "property": "effective masses", "method": {"name": "r²SCAN+rVV10 without spin–orbit coupling or phonons, as the bare bands' conductivity masses, averaged over each edge's carriers at 300 K", "program": "The DFT code and BoltzTraP2 26.3.1", "known_error": "In our tests against HSE06 with spin–orbit coupling, r²SCAN's mean masses were 8% off for the electrons of 12 semiconductors and 13% off for the holes of nine, which were mostly too light."}, "notes": ["A carrier's mass is the harmonic mean over directions.", "The distance to the next band is the least at one k-point, among the states within 0.1 eV of the edge.", "Spin–orbit coupling on its heavy atoms can change the masses markedly.", "Values are capped at 50 mₑ. A heavier mass is only rough, and the interpolation's noise can make it far too light.", "The remaining notes are on the crystal's structure and ground state.", "The gap of a halide in r²SCAN+rVV10 is typically 25 to 35% too narrow, by our tests."], "values": {"electron_mass_mₑ": 0.44, "electron_masses_by_direction_mₑ": {"in the ab plane": 0.42, "along c": 0.51}, "electron_density_of_states_mass_mₑ": 0.43, "effective_density_of_conduction_states_at_300_K_per_cm3": 7.1e+18, "conduction_bottom_at": "Γ", "distance_to_the_next_conduction_band_eV": 3.32, "hole_mass_mₑ": 1.4, "hole_masses_by_direction_mₑ": {"in the ab plane": 0.94, "along c": "over 50"}, "hole_density_of_states_mass_mₑ": 2.8, "effective_density_of_valence_states_at_300_K_per_cm3": 1.2e+20, "valence_top_at": "Γ", "distance_to_the_next_valence_band_eV": 0.12}, "structure": {"cell": {"a": 7.557, "c": 10.624}, "sites": [["Cs", "4b", 0, 0.5, 0], ["Sn", "2a", 0, 0, 0.2497], ["Br", "2a", 0, 0, 0.0033], ["Br", "8c", 0.2449, 0.2449, 0.252], ["F", "2a", 0, 0, 0.4355]], "relaxed_in": "r²SCAN+rVV10", "starting_structure": "a calculated one from the Alexandria database"}, "ground_state": {"method": "r²SCAN+rVV10", "program": "dft", "energy_above_hull_meV_per_atom": 31, "magnetic_order": "none"}, "notes_on_the_results": {"notes": ["Holes, whose edge lies at Γ: 0.94 mₑ in the ab plane and 120 along c, with a harmonic mean of 1.41. Their density-of-states mass, with all bands and valleys, is 2.80 mₑ. At the edge's own wavevector, the next band lies 0.19 eV lower. Among the states within 0.1 eV of the edge, that vertical distance falls to about 0.12 eV."]}, "run_times": {"this_property": ["r²SCAN+rVV10 single point with band energies, 2 runs (9 atoms, 3×3×3 k-mesh): 17 s (bands at 19 k-points) and 21 s (bands at 27 k-points) on 4 vCPUs (Intel Xeon).", "r²SCAN+rVV10 single point with band energies, 4 runs (9 atoms, 3×3×3 k-mesh): from 6 s (bands at 135 k-points) to 12 s (bands at 320 k-points) on 16 vCPUs (AMD EPYC), summing to 39 s.", "BoltzTraP2, band interpolation and Boltzmann transport (9 atoms, 5 bands, 394 irreducible k-points): 9 s on 4 vCPUs (Intel Xeon).", "Together these used 14 vCPU-minutes."]}}